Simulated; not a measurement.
{"formula": "KCdIrCl6", "space_group": "P312", "property": "Bader charges", "method": {"name": "r²SCAN+rVV10, with Bader's analysis of the density", "program": "our DFT code", "known_error": "In our tests on over 100 crystals, our DFT code's and VASP's mean charges of an element differed by 0.01 e in the median, and by about 0.3 e at most, in perchlorates, where our DFT code's match a calculation with all the electrons."}, "notes": ["A Bader charge is not an oxidation state: in a salt it's usually smaller, and in an alloy it also counts how the atoms share the space.", "Our own script averages the atoms' charges, and gives any maximum of the density on a bond between two like atoms of a non-metal or metalloid to those atoms.", "The values leave out spin–orbit coupling.", "The remaining notes are on the crystal's structure and ground state.", "In our tests on compounds of Rh, Ir, Pd, Pt or Au with oxygen or a halogen, the gap in r²SCAN+rVV10 was typically 30 to 50% narrower than HSE06's, which may itself be too wide.", "With spin–orbit coupling a gap in r²SCAN+rVV10 is usually too narrow, so it needn't be nearer the real one than the gap without."], "structure": {"cell": {"a": 6.499, "c": 6.654}, "sites": [["K", "1a", 0, 0, 0], ["Cd", "1d", "1/3", "2/3", 0.5], ["Ir", "1f", "2/3", "1/3", 0.5], ["Cl", "6l", 0.3794, 0.0325, 0.7057]], "relaxed_in": "r²SCAN+rVV10", "starting_structure": "a calculated one from the Alexandria database"}, "values": {"mean_charges_e": {"K": 0.87, "Cd": 1.2, "Ir": 1.08, "Cl": -0.53}, "mean_basin_volumes_Å3": {"K": 21.6, "Cd": 16.2, "Ir": 14.8, "Cl": 30.4}}, "ground_state": {"method": "r²SCAN+rVV10", "program": "our DFT code", "energy_above_hull_meV_per_atom": 29, "magnetic_order": "none"}, "notes_on_the_results": {"notes": ["The basins leave out 3% of the cell, where the density is under 0.001 electrons per bohr³."]}, "run_times": {"this_property": ["Our DFT code, r²SCAN+rVV10 single point with Bader charges (9 atoms, 192 k-points): 31 s on 4 vCPUs (Intel Xeon)."]}}